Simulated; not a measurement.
{"formula": "MnVSb2O8", "space_group": "Cmmm", "property": "dielectric response", "method": {"name": "r²SCAN+U (U = 1.7 eV on Mn and 1 eV on V) finite displacements for the vibrations and the Born charges, by forces and Berry phases, and HSE06 perturbation theory for the electronic permittivity, at 0 K, in its magnetic order and averaged over that order's domains", "program": "dft", "known_error": "In our tests of this method on magnetic insulators in which HSE06 gave a value, most of them with a U, the electronic permittivity was typically 5% from the measured one (12 crystals, whose mean errors reached 10%), and the static one typically 7% (15, many measured at room temperature, whose mean errors reached 21%)."}, "notes": ["Perturbation theory here doesn't take r²SCAN with spin, so the electronic permittivity is HSE06's, on the same structure.", "The indices and the reflectance, at normal incidence, hold well below the gap and above the vibrations, and the polarisability is by Clausius and Mossotti's relation. A single permittivity is a mean over directions, and the single index and the reflectance follow from the mean electronic permittivity. The principal indices are listed lowest first, and the birefringence is their spread.", "Tensors have x along a and y in the plane of a and b, and a Born tensor is that of the atom at its site's listed position, with a row for each direction of the field. An element's sites are numbered in the structure's order.", "The listed frequencies are harmonic, at Γ and transverse, with each degenerate set given once. Stability away from Γ wasn't calculated.", "The values leave out spin–orbit coupling.", "The remaining notes are on the crystal's structure and ground state.", "In our tests on oxides, the gap in r²SCAN with a U missed measured ones by 0.5 eV on average, and was about as often too wide as too narrow.", "r²SCAN+U can choose the wrong magnetic order, or give one to a crystal that really has none."], "caution": "Some of these results are doubtful; see the notes after them.", "values": {"static_permittivity": 11.7, "electronic_permittivity": 4.45, "ionic_permittivity": 7.29, "refractive_index": 2.11, "principal_refractive_indices": [1.981, 2.111, 2.229], "birefringence": 0.247, "reflectance_below_the_gap": 0.127, "electronic_polarisability_Å3_per_formula_unit": 17.1, "static_permittivity_tensor": [[10.9, 0, 0], [0, 12.8, 0], [0, 0, 11.5]], "electronic_permittivity_tensor": [[4.45, 0, 0], [0, 3.93, 0], [0, 0, 4.97]], "born_charges_e": [{"site": "Mn", "mean": 3.46, "tensor": [[2.89, 0, 0], [0, 3.14, 0], [0, 0, 4.36]]}, {"site": "V", "mean": 3.59, "tensor": [[2.51, 0, 0], [0, 4.0, 0], [0, 0, 4.26]]}, {"site": "Sb", "mean": 5.0, "tensor": [[5.69, 0, 0], [0, 3.92, 0], [0, 0, 5.4]]}, {"site": "O1", "mean": -2.03, "tensor": [[-1.39, 0, 0], [0, -2.31, 0], [0, 0, -2.39]]}, {"site": "O2", "mean": -2.2, "tensor": [[-1.44, 0, 0], [0, -2.86, 0], [0, 0, -2.29]]}, {"site": "O3", "mean": -2.15, "tensor": [[-2.78, 0, -0.1], [0, -1.16, 0], [-0.04, 0, -2.51]]}], "infrared_active_frequencies_cm-1": [187, 204, 243, 278, 284, 293, 303, 366, 370, 492, 495, 507, 570, 597, 601, 665, 706], "permittivity_that_each_adds": [0.05, 0.78, 0.06, 1.4, 0.21, 0.02, 1.31, 0.07, 0.22, 2.04, 0.23, 0.01, 0.0, 0.35, 0.0, 0.54, 0.0], "other_optical_frequencies_cm-1": [124, 144, 189, 217, 269, 292, 309, 347, 392, 501, 519, 584, 585, 624, 685, 751], "highest_polar_longitudinal_frequency_cm-1": 802}, "structure": {"cell": {"a": 6.448, "b": 6.785, "c": 6.117}, "sites": [["Mn", "2a", 0, 0, 0], ["V", "2d", 0, 0, 0.5], ["Sb", "4l", 0, 0.5, 0.2472], ["O", "4i", 0, 0.3114, 0], ["O", "4j", 0, 0.3073, 0.5], ["O", "8o", 0.1948, 0, 0.2461]], "relaxed_in": "r²SCAN+U (U = 1.7 eV on Mn and 1 eV on V)", "starting_structure": "a calculated one from the Alexandria database"}, "ground_state": {"method": "r²SCAN+U", "program": "dft", "energy_above_hull_meV_per_atom": 38, "magnetic_order": "antiferromagnetic"}, "notes_on_the_results": {"notes": ["Of the 7.29 that the ions add to the mean permittivity, 2.04 comes from the vibration at 492 cm⁻¹ (kinetic energy 68% O and 19% V), 1.40 from that at 278 cm⁻¹ (63% Mn and 26% O) and 1.31 from that at 303 cm⁻¹ (77% O and 14% V). The lowest vibration that adds 0.1 or more is at 204 cm⁻¹ (75% V and 20% Mn), and adds 0.78. The polar vibrations' mean frequency, weighted by what each adds and taken over inverse squares, is 325 cm⁻¹.", "The lowest optical vibration's kinetic energy is 100% O, and the highest one's 100% O.", "Where the gap without exact exchange is narrow or closed, as it is here, HSE06's electronic permittivity can be far off.", "The structure's symmetry forbids piezoelectricity.", "For comparison, the crystal was relaxed again and calculated wholly in PBEsol, with a U of 3.9 eV on Mn and 2.4 eV on V. Its volume there is 0.4% larger. Its gap on the k-mesh is then 0.52 eV. That gives a mean electronic permittivity of 5.70 and a static one of 13.3, with the lowest vibration at 112 cm⁻¹. That relaxation, and any run in PBEsol with phonons or Berry phases, count in this record's times, but not in its values."]}, "run_times": {"this_property": ["r²SCAN+U finite-difference Γ-point phonons with their ground state (24 atoms, 105 k-points, spin-polarised): 30 min on 16 vCPUs (Intel Xeon).", "r²SCAN+U single point with Berry-phase polarisation, 22 runs (24 atoms, 192 k-points, spin-polarised): 42 s to 4.3 min each on 16 vCPUs (Intel Xeon), summing to 49 min.", "HSE06 single point (24 atoms, 30 k-points, spin-polarised): 7.1 min on 16 vCPUs (Intel Xeon).", "HSE06 DFPT permittivity and Born charges with their ground state (24 atoms, 30 k-points, further k-points of its own for the field's response, spin-polarised): 5.0 min on 32 vCPUs (Intel Xeon).", "PBEsol+U single point, 4 runs (24 atoms, spin-polarised): from 16 s (24 k-points, light settings) to 29 s (36 k-points) on 4 vCPUs (Intel Xeon), summing to 79 s.", "PBEsol+U single point, 2 runs (24 atoms, spin-polarised): 21 s (144 k-points) and 22 s (192 k-points) on 16 vCPUs (Intel Xeon).", "PBEsol+U search for the lowest filling of the orbitals, 2 runs (24 atoms, 12 k-points, spin-polarised, light settings): 12 s to 2.2 min each on 4 vCPUs (Intel Xeon).", "PBEsol+U relaxation (24 atoms, 72 k-points, spin-polarised, 5 steps): 27 s on 16 vCPUs (Intel Xeon).", "PBEsol+U single point with band energies, 2 runs (24 atoms, 144 k-points, spin-polarised): 21 s (bands at 20 k-points) and 46 s (bands at 153 k-points) on 16 vCPUs (Intel Xeon).", "PBEsol+U DFPT Γ-point phonons, permittivity and Born charges with their ground state (24 atoms, 144 k-points, further k-points of its own for the field's response, spin-polarised): 6.9 min on 16 vCPUs (Intel Xeon).", "Together these used 28 vCPU-hours."]}}